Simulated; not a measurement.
{"formula": "Li2CaPbF8", "space_group": "I-4", "property": "refractive index and optical absorption", "method": {"name": "r²SCAN by independent particles, moved to HSE06's gap, without excitons, local fields, phonons or spin–orbit coupling", "program": "dft", "known_error": "In our tests on 54 crystals with direct gaps over 1.2 eV, it missed the refractive index measured below the gap by 3% on average, while Abbe numbers were about a quarter too high, and absorption near the edge was often only half the measured."}, "notes": ["If p, d or f levels of Pb form a band edge, spin–orbit coupling mixes them, which can brighten a weak or forbidden transition, though not one that parity forbids.", "The onsets rest on HSE06's gap, which is too narrow in such halides, and leave out excitons, which lower a real edge and so take back part of that error. In our tests on five, that gap lay from 1.5 eV under the measured edge of absorption to 0.3 above it.", "The remaining notes are on the crystal's structure and ground state.", "The gap of a halide in r²SCAN is typically 25 to 35% too narrow, by our tests."], "structure": {"cell": {"a": 5.14, "c": 10.65}, "sites": [["Li", "2a", 0, 0, 0], ["Li", "2c", 0, 0.5, 0.25], ["Ca", "2b", 0, 0, 0.5], ["Pb", "2d", 0, 0.5, 0.75], ["F", "8g", 0.1529, 0.2817, 0.9124], ["F", "8g", 0.1785, 0.7807, 0.3246]], "relaxed_in": "r²SCAN", "starting_structure": "a calculated one from the Alexandria database"}, "values": {"refractive_index_at_long_wavelengths": 1.54, "electronic_permittivity": 2.39, "refractive_index_at_589_nm": 1.56, "refractive_index_at_589_nm_by_polarisation": {"across c": 1.55, "along c": 1.58}, "birefringence_at_long_wavelengths": 0.024, "birefringence_at_589_nm": 0.027, "abbe_number": 45, "onset_of_direct_absorption_at_1_per_μm_eV": 5.3, "onset_above_band_gap_eV": 0.14, "onset_of_direct_absorption_at_10_per_μm_eV": 5.51, "direct_absorption_at_589_nm_per_μm": 0, "efficiency_of_an_ideal_solar_cell_0.5_μm_thick_by_direct_absorption_percent": 0.0}, "ground_state": {"method": "r²SCAN", "program": "dft", "energy_above_hull_meV_per_atom": 5, "magnetic_order": "none"}, "notes_on_the_results": {"notes": ["Every transition is moved up by 1.41 eV, which makes the least direct gap 5.30 eV, as in HSE06. The band gap in HSE06 is 5.17 eV, and without phonons nothing is absorbed between the two.", "The transition across r²SCAN's least direct gap, at Γ, is weak: its Kane energy 2|p|²/m is 0.91 eV, as a mean over polarisations (1.4 across c and 0.00 along c). That is summed over the 2 transitions within about 0.03 eV of the lowest. The first transition at that point whose mean Kane energy is 1 eV or more lies 0.11 eV higher.", "The polarisations' onsets lie close together: their spread, from where one reaches 1 per μm to where all do, is 0.07 eV.", "Up to 12 eV, the mean ε₂, smoothed by 0.1 eV, has peaks of 1.5 at 6.1 eV, 0.73 at 7.0 eV and 6.1 at 8.6 eV."]}, "run_times": {"this_property": ["HSE06 single point with band energies (12 atoms, 32 k-points, bands at 3 k-points): 11 s on 16 vCPUs (Intel Xeon).", "r²SCAN single point with independent-particle optics (12 atoms, 128 k-points, 81 bands, k·p interpolation between the k-points): 49 s on 4 vCPUs (Intel Xeon).", "r²SCAN single point with independent-particle optics (12 atoms, 128 k-points, 1 k-point for the optics, 25 empty bands): 25 s on 4 vCPUs (Intel Xeon).", "Together these used 7.9 vCPU-minutes."]}}